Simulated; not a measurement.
{"formula": "MgZrSe3", "space_group": "P2_1/m", "property": "band gap under pressure", "method": {"name": "r²SCAN+rVV10, from cells of slightly less and more volume with the shape and atoms relaxed, at 0 K", "program": "dft", "known_error": "In our tests of r²SCAN on nine mostly stiff crystals without moments, the gap's dE/d ln V was on average 1.0 eV from the measured one and its dE/dP 7 meV per GPa, though a soft crystal's error per GPa can be many times that."}, "caution": "The crystal's structure or ground state is in some doubt; see the notes after the results.", "values": {"gap_slope_with_pressure_meV_per_GPa": -53.9, "gap_slope_with_log_volume_eV": 2.59, "least_direct_gap_slope_with_log_volume_eV": 2.59, "hydrostatic_bulk_modulus_GPa": 48.0}, "structure": {"cell": {"a": 6.796, "b": 3.845, "c": 9.387, "beta": 101.65}, "sites": [["Mg", "2e", 0.2168, 0.25, 0.47], ["Zr", "2e", 0.3483, 0.25, 0.8364], ["Se", "2e", -0.0132, 0.25, 0.678], ["Se", "2e", 0.5392, 0.25, 0.3425], ["Se", "2e", 0.7358, 0.25, -0.01]], "relaxed_in": "r²SCAN+rVV10", "starting_structure": "a calculated one from the Alexandria database"}, "ground_state": {"method": "r²SCAN+rVV10", "program": "dft", "energy_above_hull_meV_per_atom": 50, "band_gap_eV": 0.83, "magnetic_order": "none"}, "notes_on_the_results": {"notes": ["With 2% less and more volume (steps of 0.02 in ln V), and the shape and atoms relaxed, the pressure changes by +1.01 and −0.91 GPa, which is a bulk modulus of 48.0 GPa. Each 1% of volume changes a by 0.42%, b by 0.29% and c by 0.34%, and the angles too.", "The r²SCAN+rVV10 gap changes by −53 meV when squeezed and by +51 meV when stretched, so dE/d ln V is 2.59 eV and dE/dP is −53.9 meV per GPa.", "The gap stays direct, so the least direct gap has nearly the same slope.", "The remaining notes are on the crystal's structure and ground state.", "The crystal's relaxation moved far from the starting structure.", "At its size, the gap in r²SCAN+rVV10 is typically 20 to 40% too narrow, by our tests, and can be under half the real one."]}, "run_times": {"this_property": ["r²SCAN+rVV10 relaxation in a fixed cell, 7 runs (10 atoms, 160 k-points): from 12 s (3 steps) to 26 s (6 steps) on 16 vCPUs (AMD EPYC), summing to 2.1 min.", "r²SCAN+rVV10 single point with band energies, 3 runs (10 atoms, 96 k-points, bands at 42 k-points): 7 to 9 s each on 16 vCPUs (AMD EPYC), summing to 23 s.", "Together these used 40 vCPU-minutes."]}}